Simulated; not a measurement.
{"formula": "Na2IrO3", "space_group": "C2/m", "property": "the optical frequencies, with the atoms that move in each", "method": {"name": "lattice dynamics at Γ, starting from the crystal as relaxed in PBEsol", "program": "our DFT code", "run_in": "PBEsol", "as_run": ["Our DFT code calculated the vibrations at Γ by perturbation theory in PBEsol, for the relaxed crystal, in its magnetic order."], "in_general": "The harmonic frequencies at the zone centre of the primitive cell are calculated in the ground state's own method and magnetic order, for a metal or an insulator. They leave out the longitudinal shift, anharmonicity and the rest of the zone, so they can't show that a crystal is stable. Against 15 or more crystals' measurements, r²SCAN's and HSE06's highest frequency was typically 2 or 3% off, more if soft. Our DFT code gives the force constants, or VASP the forces on displaced atoms, from which our own scripts take them. The scripts impose the crystal's symmetry and the acoustic sum rule, and find the modes.", "caveats": ["The ground state's runs didn't search the filling of the open d or f shell, so a state of lower energy, perhaps with a gap, may have been missed."]}, "notes": ["Our DFT code calculated the vibrations at Γ by perturbation theory in PBEsol, for the relaxed crystal, in its magnetic order."], "values": {"lowest_optical_vibration_at_Γ_in_cm⁻¹": 114, "highest_vibration_at_Γ_without_the_longitudinal_shift_in_cm⁻¹": 543}, "structure": {"cell": {"a": 5.468, "b": 9.439, "c": 5.56, "beta": 109.56}, "sites": [["Na", "2a", 0, 0, 0], ["Na", "2d", 0, 0.5, 0.5], ["Na", "4g", 0, 0.34, 0], ["Ir", "4h", 0, 0.1668, 0.5], ["O", "4i", 0.2025, 0, 0.7063], ["O", "8j", 0.246, 0.1849, 0.2968]], "relaxed_in": "PBEsol", "starting_structure": "a calculated one from the Materials Project"}, "notes_on_the_results": {"notes": ["Optical vibrations at Γ in cm⁻¹, each with the element that has the largest share of its kinetic energy: 114 (87% Na), 144 (87% Na), 145 (77% Na), 153 (73% Ir), 169 (77% Na), 192 (88% Ir), 194 (63% Ir), 194 (87% Na), 204 (86% Na), 222 (69% Na), 227 (55% Na), 240 (88% Na), 259 (87% Na), 260 (96% Na), 272 (90% Na), 354 (96% O), 356 (85% O), 362 (69% O), 387 (97% O), 392 (93% O), 394 (92% O), 400 (80% O), 410 (70% O), 428 (93% O), 435 (94% O), 455 (93% O), 477 (99% O), 478 (100% O), 481 (81% O), 486 (100% O), 514 (91% O), 517 (91% O), 543 (100% O).", "Each element's frequency in cm⁻¹, if one of its atoms moved in every primitive cell, all in step, with the other atoms held, as a root mean square over sites and directions: Na 227, Ir 207 and O 425. The root mean square of all the frequencies at Γ, with the three acoustic ones as zero, is 339 cm⁻¹."]}, "run_times": {"this_calculation": ["Our DFT code, PBEsol DFPT Γ-point phonons with their ground state (12 atoms, 9×9×9 k-mesh, spin-polarised): 22 min on 16 vCPUs (AMD EPYC)."]}}